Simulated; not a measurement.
{"formula": "LaRh2SbP", "space_group": "P4/nmm", "property": "Bader charges", "method": {"name": "r²SCAN, with Bader's analysis of the density", "program": "our DFT code", "known_error": "In our tests on over 100 crystals, our DFT code's and VASP's mean charges of an element differed by 0.01 e in the median, and by about 0.3 e at most, in perchlorates, where our DFT code's match a calculation with all the electrons."}, "notes": ["Sites are numbered by element in the order of the structure's list, and are given only where an element's atoms differ by 0.05 e or more.", "A Bader charge is not an oxidation state: in a salt it's usually smaller, and in an alloy it also counts how the atoms share the space.", "Our own script averages the atoms' charges, and gives any maximum of the density on a bond between two like atoms of a non-metal or metalloid to those atoms.", "Electrons between the atoms, as in an electride, count as an atom's unless the density has a maximum there.", "The values leave out spin–orbit coupling."], "structure": {"origin_choice": 2, "cell": {"a": 4.38, "c": 10.115}, "sites": [["La", "2c", 0.25, 0.25, 0.2753], ["Rh", "2a", 0.75, 0.25, 0], ["Rh", "2c", 0.25, 0.25, 0.5921], ["Sb", "2c", 0.25, 0.25, 0.8556], ["P", "2b", 0.75, 0.25, 0.5]], "relaxed_in": "r²SCAN", "starting_structure": "a calculated one from the Open Quantum Materials Database"}, "values": {"mean_charges_e": {"La": 1.59, "Rh": -0.55, "Sb": -0.05, "P": -0.44}, "charges_of_unlike_sites_e": {"Rh1": -0.61, "Rh2": -0.48}, "mean_basin_volumes_Å3": {"La": 21.0, "Rh": 18.8, "Sb": 22.4, "P": 16.1}}, "ground_state": {"method": "r²SCAN", "program": "our DFT code", "energy_above_hull_meV_per_atom": 0, "magnetic_order": "none"}, "run_times": {"this_property": ["Our DFT code, r²SCAN single point with Bader charges (10 atoms, 486 k-points): 31 s on 4 vCPUs (AMD EPYC)."]}}